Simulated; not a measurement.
{"formula": "SrCaCd2F8", "space_group": "I-4m2", "property": "refractive index and optical absorption", "method": {"name": "r²SCAN by independent particles, moved to HSE06's gap, without excitons, local fields, phonons or spin–orbit coupling", "program": "dft", "known_error": "In our tests on 54 crystals with direct gaps over 1.2 eV, it missed the refractive index measured below the gap by 3% on average, while Abbe numbers were about a quarter too high, and absorption near the edge was often only half the measured."}, "notes": ["The onsets rest on HSE06's gap, which is too narrow in such halides, and leave out excitons, which lower a real edge and so take back part of that error. In our tests on five, that gap lay from 1.5 eV under the measured edge of absorption to 0.3 above it.", "The remaining notes are on the crystal's structure and ground state.", "The gap of a halide in r²SCAN is typically 25 to 35% too narrow, by our tests."], "values": {"refractive_index_at_long_wavelengths": 1.52, "electronic_permittivity": 2.32, "refractive_index_at_589_nm": 1.53, "birefringence_at_long_wavelengths": 0.001, "birefringence_at_589_nm": 0.001, "abbe_number": 81, "onset_of_direct_absorption_at_1_per_μm_eV": 7.09, "onset_above_band_gap_eV": 0.61, "onset_of_direct_absorption_at_10_per_μm_eV": 7.45, "direct_absorption_at_589_nm_per_μm": 0, "efficiency_of_an_ideal_solar_cell_0.5_μm_thick_by_direct_absorption_percent": 0.0}, "structure": {"cell": {"a": 5.506, "c": 10.994}, "sites": [["Sr", "2a", 0, 0, 0], ["Ca", "2c", 0, 0.5, 0.25], ["Cd", "2b", 0, 0, 0.5], ["Cd", "2d", 0, 0.5, 0.75], ["F", "16j", 0.2428, 0.2416, 0.3717]], "relaxed_in": "r²SCAN", "starting_structure": "a calculated one from the Alexandria database"}, "ground_state": {"method": "r²SCAN", "program": "dft", "energy_above_hull_meV_per_atom": 17, "magnetic_order": "none"}, "notes_on_the_results": {"notes": ["Every transition is moved up by 1.42 eV, which makes the least direct gap 6.50 eV, as in HSE06. That is also its band gap, to within 0.02 eV.", "The transition across r²SCAN's least direct gap, at Γ, is forbidden or nearly so: its Kane energy 2|p|²/m is under 0.01 eV. The first transition at that point whose mean Kane energy is 1 eV or more lies 0.61 eV higher.", "Direct absorption that is under 1 per μm, but can still matter in a thick piece, begins at the least direct gap of 6.50 eV.", "The polarisations' onsets lie close together: their spread, from where one reaches 1 per μm to where all do, is 0.03 eV.", "Up to 13 eV, the mean ε₂, smoothed by 0.1 eV, has a peak of 1.1 at 9.5 eV."]}, "run_times": {"this_property": ["HSE06 single point with band energies (12 atoms, 32 k-points, bands at 3 k-points): 20 s on 16 vCPUs (Intel Xeon).", "r²SCAN single point with independent-particle optics (12 atoms, 5×5×5 k-mesh, 105 bands, k·p interpolation between the k-points): 77 s on 4 vCPUs (Intel Xeon).", "r²SCAN single point with independent-particle optics (12 atoms, 5×5×5 k-mesh, 1 k-point for the optics, 34 empty bands): 22 s on 4 vCPUs (Intel Xeon).", "Together these used 12 vCPU-minutes."]}}